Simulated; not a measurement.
{"material": "amorphous SiO₂/largely crystalline HfO₂ with an oxide layer of 75% P and 25% Ba", "family": "dipole layers between amorphous silica and largely crystalline hafnia", "design": {"dopant": "P", "codopant": "Ba", "share": 25}, "added_cations_1e14_per_cm2": {"Ba": 1.81, "P": 5.44}, "method": "Learned potentials made this structure. NEP89 quenched the two films, and PET-MAD relaxed them, and then, with every mass set to 25 u, melted the middle of the stack at 5000 K, held it at 3200 K for 4.5 ps, cooled it to 1400 K in 9 ps and then to 100 K, and relaxed it. r²SCAN at 500 eV (PAW, Γ point, dipole correction) then relaxed it for up to 12 steps, towards 0.12 eV/Å. Atoms tagged 0 stayed where the potentials put them, and those tagged 2 moved as one body. The undoped stacks' and crystalline oxides' values were calculated beforehand in the DFT code, with the same PAW files. A threshold shift is the vacuum step of a blank, which is the same stack with a layer of HfO₂, less this stack's. In trials with P alone, no chain of bonds joined the silica to the hafnia in 3 of 16 cells. The shift of such a cell is that of two separate faces with the oxide between them, and not of a bonded gate stack.", "check_against_measurements": "This method missed its check: for six elements, differences between mean shifts were 0.32 V off, where 0.25 was allowed and predicting no change gives 0.44. That supports a large change's direction, and not its size. The other quantities are unchecked. No measured shift was compared for Ba. No measured shift was compared for P.", "limits": "There is no silicon channel, gate metal or fixed charge, and the layer was put at the interface by hand. The potentials have no explicit long-range electrostatics. PET-MAD's energies favour large dipoles more than r²SCAN's do, so it probably exaggerates differences between layers. The slab's free faces can set its gap. The melt's height is fixed by an assumed volume for each oxide, which the added thickness mostly repeats.", "note": "This is one small glass. Its step scatters from glass to glass by 0.6 to 1.2 V, depending on the layer, so only the mean of many is a prediction. A state's shares are as the DFT code divides it among the atoms, and another division would give other shares.", "zero_of_the_shifts": "The blank only adds HfO₂ to HfO₂, which should shift nothing, yet its vacuum step lies 0.26 ± 0.05 V from that of the stack with no layer, for an unknown cause. So the zero of these shifts is unsure by about that much, and those from the blank were mostly more negative than the measured ones.", "threshold_shift_of_all_cells_V": {"mean": -0.817, "standard_error": 0.097, "cells": 127, "mean_from_the_stack_with_no_layer": -0.553}, "r2SCAN": {"vacuum_step_hafnia_less_silica_eV": -0.536, "slab_gap_eV": 4.267, "highest_filled_state_shares": {"O": 0.95, "Si": 0.0, "Hf": 0.05, "P": 0.0, "Ba": 0.0}, "lowest_empty_state_shares": {"O": 0.4, "Si": 0.0, "Hf": 0.6, "P": 0.0, "Ba": 0.0}, "threshold_shift_V": -1.104, "largest_force_left_eV_per_angstrom": 0.803, "dopants": {"Ba": {"effective_coordination_number": 4.34, "oxygen_bond_angstrom": 2.638, "share_of_its_oxygens_on_Si": 0.25, "share_of_its_oxygens_on_Hf": 0.25}, "P": {"effective_coordination_number": 3.9, "oxygen_bond_angstrom": 1.535, "share_of_its_oxygens_on_Si": 0.17, "share_of_its_oxygens_on_Hf": 0.65}}, "Si_O_Si_bridges": 45, "oxygens_on_one_Si": 6, "O_O_bonds": 0}, "HSE06_on_that_structure": {"vacuum_step_hafnia_less_silica_eV": -0.639, "slab_gap_eV": 5.356}, "structure_from_the_learned_potentials": {"cell_angstrom": [10.5, 10.5, 30.0], "elements": "O O Si O Si O Si O O O O Si O Si O O Si O O O O O O Si O O O O Si O O O Si Si Si O O Si O O Si O Si O O Si Si O O Si O Si Si O Si Si O O O O O O O O O O O Si O O Si Si O O Hf Hf O O O Hf Hf O O O O Hf Hf O Hf O Hf Hf O O O O O O O Hf Hf O O O O O O O O O Hf Hf O O O Hf Hf O O Hf O Hf O O O O Hf O Hf Hf O Hf Hf O O O O O Hf O Hf O O O O P Ba O O O O P P O O O O O O O P O O Ba O P O O P", "tags": "0000110011101101010100000011000010000101101100111010111101000110010010101112212211121221222121112122111121111221121212222122211122211222121212211111111111111111111111111", "positions_angstrom": [[2.664, 7.051, 7.388], [5.564, 3.476, 7.86], [6.219, 0.589, 6.889], [2.446, 10.055, 8.799], [4.558, 4.143, 11.66], [5.68, 0.28, 10.129], [6.163, 3.412, 6.359], [1.375, 8.033, 5.355], [8.201, 10.458, 10.362], [6.79, 6.704, 10.017], [9.96, 9.925, 12.402], [8.824, 4.387, 7.177], [5.15, 5.674, 11.752], [6.124, 1.913, 13.307], [7.292, 1.156, 8.002], [1.227, 5.612, 10.218], [5.41, 6.345, 5.866], [4.136, 7.072, 9.755], [6.736, 7.254, 5.556], [0.185, 0.037, 9.857], [0.376, 8.959, 7.607], [8.032, 5.595, 7.857], [9.531, 3.603, 8.417], [0.558, 3.048, 8.439], [3.46, 4.846, 8.438], [6.916, 9.828, 6.155], [5.129, 3.088, 12.762], [6.003, 0.394, 12.7], [0.179, 8.973, 6.008], [4.008, 6.889, 5.171], [3.392, 2.081, 8.46], [5.607, 4.732, 5.542], [1.55, 4.233, 10.997], [7.649, 8.38, 6.347], [3.836, 6.4, 8.315], [9.908, 4.815, 6.036], [5.872, 1.86, 5.892], [9.657, 0.242, 11.08], [5.21, 6.528, 7.464], [1.057, 8.159, 10.104], [8.331, 2.742, 11.57], [7.77, 8.082, 7.957], [5.397, 7.011, 10.799], [9.384, 6.865, 9.585], [9.162, 8.438, 5.709], [3.307, 0.58, 7.837], [7.936, 6.806, 8.894], [9.668, 1.868, 11.421], [0.544, 4.167, 12.302], [0.934, 4.253, 5.931], [2.942, 4.22, 11.771], [4.21, 3.451, 8.723], [7.104, 0.931, 9.649], [3.576, 10.28, 11.882], [0.995, 9.42, 9.047], [5.09, 10.092, 11.525], [0.987, 2.714, 5.309], [4.785, 3.471, 10.227], [1.383, 4.032, 7.46], [1.86, 5.415, 5.298], [4.829, 0.07, 7.585], [1.229, 3.072, 9.925], [7.34, 2.413, 10.342], [2.594, 0.757, 6.382], [7.766, 3.491, 6.377], [7.635, 2.412, 12.991], [0.278, 0.039, 5.502], [2.464, 6.873, 5.768], [5.539, 8.453, 11.556], [0.528, 1.597, 7.691], [0.215, 6.847, 10.438], [1.073, 1.298, 6.161], [4.971, 7.961, 16.734], [2.452, 3.995, 20.603], [4.102, 5.198, 20.513], [2.393, 8.723, 24.408], [0.923, 8.726, 23.014], [3.287, 1.549, 19.819], [8.894, 8.734, 22.807], [2.395, 1.721, 24.407], [6.511, 9.081, 20.532], [4.801, 9.955, 21.156], [0.6, 2.442, 18.851], [1.248, 10.475, 24.828], [2.424, 8.011, 16.951], [2.394, 5.219, 24.405], [10.311, 3.473, 23.292], [0.073, 3.466, 21.228], [7.648, 5.225, 24.392], [3.692, 6.972, 24.778], [5.057, 6.974, 23.302], [8.523, 1.238, 19.902], [3.691, 10.472, 24.783], [7.545, 2.906, 19.304], [8.174, 5.646, 17.838], [6.658, 7.854, 19.078], [8.894, 1.724, 22.81], [4.889, 4.094, 18.795], [0.926, 5.222, 23.009], [5.055, 10.474, 23.305], [0.853, 5.302, 20.733], [2.32, 3.791, 17.696], [8.404, 9.689, 20.471], [10.322, 7.063, 21.084], [3.64, 8.728, 22.822], [0.432, 4.973, 18.822], [2.483, 6.578, 20.706], [10.399, 0.596, 20.838], [10.093, 6.489, 11.98], [6.17, 8.725, 23.009], [5.058, 3.473, 23.302], [3.923, 4.755, 16.94], [5.812, 5.452, 16.803], [6.172, 1.722, 23.015], [5.088, 3.49, 21.182], [10.313, 6.974, 23.291], [10.291, 8.928, 20.284], [8.945, 6.977, 24.76], [6.502, 10.472, 24.827], [7.647, 8.725, 24.394], [8.898, 5.226, 22.807], [9.204, 5.3, 16.027], [1.247, 3.474, 24.829], [8.943, 10.476, 24.77], [3.644, 1.72, 22.821], [4.994, 7.05, 21.141], [6.998, 3.984, 17.685], [10.022, 8.847, 18.302], [7.649, 1.723, 24.398], [10.309, 10.476, 23.295], [3.692, 3.469, 24.778], [3.341, 8.501, 20.781], [5.129, 2.141, 19.654], [6.172, 5.225, 23.008], [6.502, 3.477, 24.823], [1.25, 6.971, 24.823], [6.551, 0.63, 19.886], [8.942, 3.475, 24.763], [6.919, 7.213, 17.195], [3.644, 5.22, 22.822], [1.534, 2.026, 20.648], [0.926, 1.725, 23.013], [6.504, 6.976, 24.822], [1.681, 9.4, 20.412], [3.875, 0.72, 15.82], [9.24, 9.771, 17.298], [2.028, 10.337, 13.841], [5.563, 2.006, 17.371], [9.431, 5.085, 13.942], [0.004, 3.748, 16.733], [8.042, 6.888, 15.526], [0.828, 3.718, 17.991], [3.814, 7.821, 17.705], [3.891, 8.839, 18.816], [6.018, 1.712, 14.921], [7.871, 9.131, 16.969], [2.849, 5.914, 15.681], [7.958, 3.735, 16.061], [9.99, 10.005, 16.01], [3.752, 6.4, 18.337], [1.818, 7.062, 15.744], [8.984, 0.596, 18.089], [1.794, 7.907, 14.516], [8.308, 9.091, 14.159], [8.703, 4.377, 11.606], [4.84, 1.84, 15.991], [4.219, 3.224, 15.672], [0.466, 6.534, 16.178], [9.791, 5.049, 12.514]]}, "structure_after_r2SCAN": {"cell_angstrom": [10.5, 10.5, 30.0], "elements": "O O Si O Si O Si O O O O Si O Si O O Si O O O O O O Si O O O O Si O O O Si Si Si O O Si O O Si O Si O O Si Si O O Si O Si Si O Si Si O O O O O O O O O O O Si O O Si Si O O Hf Hf O O O Hf Hf O O O O Hf Hf O Hf O Hf Hf O O O O O O O Hf Hf O O O O O O O O O Hf Hf O O O Hf Hf O O Hf O Hf O O O O Hf O Hf Hf O Hf Hf O O O O O Hf O Hf O O O O P Ba O O O O P P O O O O O O O P O O Ba O P O O P", "tags": "0000110011101101010100000011000010000101101100111010111101000110010010101112212211121221222121112122111121111221121212222122211122211222121212211111111111111111111111111", "positions_angstrom": [[2.664, 7.051, 7.388], [5.564, 3.476, 7.86], [6.219, 0.589, 6.889], [2.446, 10.055, 8.799], [4.489, 4.177, 11.654], [5.651, 0.255, 10.079], [6.163, 3.412, 6.359], [1.375, 8.033, 5.355], [8.181, 10.473, 10.331], [6.797, 6.69, 10.02], [10.029, 9.986, 12.264], [8.824, 4.387, 7.177], [5.105, 5.699, 11.742], [6.044, 1.924, 13.254], [7.292, 1.156, 8.002], [1.206, 5.684, 10.265], [5.41, 6.345, 5.866], [4.142, 7.096, 9.737], [6.736, 7.254, 5.556], [0.159, 0.127, 9.76], [0.376, 8.959, 7.607], [8.032, 5.595, 7.857], [9.531, 3.603, 8.417], [0.558, 3.048, 8.439], [3.46, 4.846, 8.438], [6.916, 9.828, 6.155], [5.074, 3.111, 12.706], [5.965, 0.418, 12.625], [0.179, 8.973, 6.008], [4.008, 6.889, 5.171], [3.392, 2.081, 8.46], [5.607, 4.732, 5.542], [1.468, 4.291, 11.043], [7.649, 8.38, 6.347], [3.836, 6.4, 8.315], [9.908, 4.815, 6.036], [5.872, 1.86, 5.892], [9.643, 0.322, 10.992], [5.21, 6.528, 7.464], [1.008, 8.231, 10.136], [8.245, 2.772, 11.558], [7.77, 8.082, 7.957], [5.394, 7.018, 10.79], [9.409, 6.897, 9.498], [9.162, 8.438, 5.709], [3.307, 0.58, 7.837], [7.934, 6.805, 8.889], [9.601, 1.932, 11.359], [0.428, 4.295, 12.333], [0.934, 4.253, 5.931], [2.871, 4.249, 11.795], [4.21, 3.451, 8.723], [7.065, 0.932, 9.64], [3.549, 10.192, 11.798], [0.979, 9.456, 9.041], [5.072, 10.078, 11.485], [0.987, 2.714, 5.309], [4.737, 3.501, 10.228], [1.383, 4.032, 7.46], [1.86, 5.415, 5.298], [4.829, 0.07, 7.585], [1.188, 3.13, 9.945], [7.259, 2.414, 10.33], [2.594, 0.757, 6.382], [7.766, 3.491, 6.377], [7.56, 2.439, 12.982], [0.278, 0.039, 5.502], [2.464, 6.873, 5.768], [5.581, 8.454, 11.539], [0.528, 1.597, 7.691], [0.173, 6.903, 10.444], [1.073, 1.298, 6.161], [4.392, 8.183, 16.169], [1.267, 3.915, 20.111], [2.941, 5.156, 19.848], [1.206, 8.675, 23.719], [-0.264, 8.678, 22.326], [2.46, 1.561, 19.222], [7.707, 8.686, 22.118], [1.208, 1.673, 23.719], [5.689, 9.228, 20.155], [3.793, 9.899, 20.514], [0.056, 2.336, 18.114], [0.061, 10.427, 24.14], [1.887, 8.305, 16.061], [1.207, 5.171, 23.717], [9.124, 3.425, 22.604], [-1.179, 3.316, 20.46], [6.461, 5.177, 23.703], [2.505, 6.924, 24.089], [3.87, 6.926, 22.613], [7.664, 1.444, 19.704], [2.504, 10.424, 24.094], [6.564, 3.068, 19.123], [7.439, 5.931, 17.76], [5.806, 8.05, 18.678], [7.707, 1.676, 22.121], [4.093, 4.269, 18.246], [-0.261, 5.174, 22.32], [3.868, 10.426, 22.616], [-0.347, 5.203, 20.0], [1.696, 4.048, 17.277], [7.564, 9.855, 19.975], [9.224, 6.994, 20.414], [2.453, 8.68, 22.133], [-0.619, 4.775, 18.0], [1.316, 6.474, 19.835], [9.562, 0.535, 20.308], [9.909, 6.546, 11.906], [4.983, 8.677, 22.32], [3.871, 3.425, 22.613], [3.307, 4.943, 16.354], [5.18, 5.677, 16.384], [4.985, 1.674, 22.327], [3.936, 3.511, 20.571], [9.126, 6.926, 22.602], [9.372, 8.933, 19.707], [7.758, 6.929, 24.071], [5.314, 10.424, 24.138], [6.46, 8.677, 23.705], [7.711, 5.178, 22.118], [8.731, 5.356, 16.078], [0.06, 3.426, 24.14], [7.756, 10.428, 24.082], [2.457, 1.672, 22.133], [3.82, 6.899, 20.493], [6.272, 4.328, 17.597], [9.018, 8.995, 17.78], [6.462, 1.675, 23.709], [9.122, 10.428, 22.606], [2.505, 3.421, 24.089], [2.396, 8.43, 20.005], [4.315, 2.157, 19.12], [4.985, 5.177, 22.319], [5.316, 3.429, 24.134], [0.063, 6.923, 24.134], [5.692, 0.763, 19.681], [7.755, 3.427, 24.074], [6.293, 7.449, 16.792], [2.457, 5.172, 22.133], [0.713, 1.949, 20.032], [-0.261, 1.677, 22.324], [5.316, 6.928, 24.133], [0.768, 9.374, 19.698], [3.449, 0.8, 15.349], [8.32, 10.098, 16.873], [1.854, 10.241, 13.637], [4.876, 1.991, 17.125], [9.156, 5.244, 13.894], [-0.371, 3.623, 15.899], [7.611, 6.882, 15.376], [0.227, 3.606, 17.274], [3.144, 8.061, 17.014], [3.054, 9.057, 18.137], [5.728, 1.781, 14.835], [7.01, 9.405, 16.391], [2.194, 6.046, 15.024], [7.42, 3.874, 16.143], [9.189, 10.384, 15.682], [2.951, 6.649, 17.617], [1.119, 7.143, 15.21], [8.022, 0.822, 17.772], [0.747, 7.856, 13.961], [8.426, 8.748, 13.804], [8.599, 4.402, 11.56], [4.39, 1.901, 15.664], [3.804, 3.299, 15.325], [-0.023, 6.64, 16.027], [9.623, 5.126, 12.509]]}, "run_times": ["melt and quench of 2 cells with the learned potential PET-MAD, 64 runs (169 atoms): 2,009 to 7,471 s each on 4 vCPUs (AMD EPYC, Intel Xeon).", "r²SCAN relaxation, 128 runs (169 atoms): 152 to 1,384 s each on 16 vCPUs (AMD EPYC, Intel Xeon).", "HSE06 single point, 4 runs (169 atoms): 619 to 763 s each on 16 vCPUs (AMD EPYC)."]}